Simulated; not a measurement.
{"formula": "Sc3HfCo8", "space_group": "R3m", "property": "magnetic moments under pressure", "method": {"name": "r²SCAN, from cells of slightly less and more volume with the shape and atoms relaxed, at 0 K", "program": "dft", "known_error": "In our tests of r²SCAN on three strongly magnetic metals, the net moment's fall with pressure was within 12% of the measured one in two of them, but three times too small in YFe₂, and in 29 crystals whose d ln m/d ln V was 1 or more, another meta-GGA found no magnetic order in half, and typically differed by a factor of two in the rest."}, "notes": ["The values leave out spin–orbit coupling.", "The remaining notes are on the crystal's structure and ground state.", "r²SCAN puts the magnetic metals Cr, Fe and Co too low in energy beside many of their compounds, so one that has been made can seem unstable, most of all where that element is among its competing phases.", "r²SCAN can give a metal moments that are too large, or that the real one lacks, and can choose the wrong order."], "values": {"log_moment_slope_with_log_volume": 1.59, "hydrostatic_bulk_modulus_GPa": 147}, "structure": {"cell": {"a": 4.871, "c": 23.853}, "sites": [["Sc", "3a", 0, 0, 0], ["Sc", "3a", 0, 0, 0.1244], ["Sc", "3a", 0, 0, 0.4977], ["Hf", "3a", 0, 0, 0.6233], ["Co", "3a", 0, 0, 0.3114], ["Co", "3a", 0, 0, 0.8113], ["Co", "9b", 0.1663, 0.8337, 0.8953], ["Co", "9b", 0.1672, 0.8328, 0.3941]], "relaxed_in": "r²SCAN", "starting_structure": "a calculated one from the Alexandria database"}, "ground_state": {"method": "r²SCAN", "program": "dft", "energy_above_hull_meV_per_atom": 9, "magnetic_order": "ferromagnetic"}, "notes_on_the_results": {"notes": ["With 2% less and more volume (steps of 0.02 in ln V), and the shape and atoms relaxed, in the same magnetic order, the pressure changes by +3.09 and −2.80 GPa, which is a bulk modulus of 147 GPa. Each 1% of volume changes a by 0.33% and c by 0.33%.", "The integral of the spin density's size, which is 1.26 μB per atom, changes by −3.14% when squeezed and by +3.20% when stretched, so d ln m/d ln V is 1.59. The net moment changes by −0.241 and +0.282 μB per formula unit."]}, "run_times": {"this_property": ["r²SCAN relaxation in a fixed cell, 7 runs (12 atoms, 500 k-points, spin-polarised): from 30 s (2 steps) to 2.1 min (3 steps) on 16 vCPUs, summing to 7.1 min."]}}